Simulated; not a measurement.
{"formula": "Sc2NS", "space_group": "R-3m", "property": "relaxed structure and formation energy", "method": {"name": "r²SCAN", "program": "dft", "known_error": "On compounds other than oxides and halides in our tests, it missed measured formation enthalpies by 0.06 eV per atom and volumes by 1.6% on average. Its competing phases and elements may have used any of our builds. Put on one zero, their energies agreed within 0.13 meV per atom in nine of ten, but about one magnetic run in fifty ended in another state."}, "notes": ["A learned potential took the relaxation's first steps, and DFT finished it. No distortion of lower symmetry was looked for, except any that an order of spins or orbitals brings, so the crystal may be unstable against one.", "The hull is built from a list of measured and predicted phases of these elements, in the same method. Most of those were relaxed by a learned potential and then loosely by DFT, which in a few left the potential's cell as it was.", "In our tests the cohesive energies of 22 transition metals missed by 0.4 eV per atom on average, and a compound carries its elements' errors in proportion.", "The states at the Fermi level are averaged over about 0.1 eV.", "The formation energy is relative to hcp Sc (ferromagnetic in r²SCAN, unlike the real metal; the moments lower that metal by about 40 meV per Sc atom), N₂ molecules and orthorhombic S₈."], "values": {"formation_energy_eV_per_atom": -2.107, "energy_above_hull_meV_per_atom": 44, "cohesive_energy_eV_per_atom": 6.06, "band_gap_eV": 0.0, "states_at_fermi_level_per_eV_per_atom": 0.36, "unenhanced_sommerfeld_coefficient_mJ_per_K2_per_mol_of_atoms": 0.85, "density_g_per_cm3": 3.94, "volume_Å3_per_atom": 14.32, "magnetic_order": "none", "dimensions_of_bonding": 3, "is_polar": false, "nearest_neighbours_Å": {"Sc–N": 2.28, "Sc–S": 2.6}, "neighbours": {"Sc": "3 N at 2.28 Å, 3 S at 2.60 Å and 9 Sc (3 at 3.07 and 6 at 3.37 Å) [ScN₃S₃ octahedron, angles 81 to 95°]", "N": "6 Sc at 2.28 Å", "S": "6 Sc at 2.60 Å"}, "lowest_mixture_of_other_formulas": [{"formula": "ScN", "space_group": "Fm-3m", "share_of_atoms": 0.5, "formation_energy_eV_per_atom": -2.18, "structure_is_from": "the Materials Project"}, {"formula": "ScS", "space_group": "P6_3/mmc", "share_of_atoms": 0.5, "formation_energy_eV_per_atom": -2.123, "structure_is_by_analogy": true}], "energy_above_that_mixture_meV_per_atom": 44}, "structure": {"cell": {"a": 3.374, "c": 17.429}, "sites": [["Sc", "6c", 0, 0, 0.2654], ["N", "3a", 0, 0, 0], ["S", "3b", 0, 0, 0.5]], "relaxed_in": "r²SCAN", "before_relaxation": {"source": "a calculated one from the Alexandria database", "space_group": "R-3m", "cell": {"a": 3.378, "c": 17.565}, "sites": [["Sc", "6c", 0, 0, 0.2655], ["N", "3a", 0, 0, 0], ["S", "3b", 0, 0, 0.5]]}}, "notes_on_the_results": {"notes": ["Through its 3 N and 3 S, Sc shares edges with 12 Sc, and corners with 6 Sc (Sc–N/S–Sc 180°).", "Another structure of this formula, one from OQMD in space group P6_3/mmc, lies 8 meV per atom below the crystal. That structure has a formation energy of −2.116 eV per atom and 14.3 Å³ per atom, and is listed with 8 atoms in its primitive cell. On its own mesh of k-points, that structure's gap is zero in r²SCAN.", "No lower state came from starting with parallel spins."]}, "run_times": {"relaxation_and_ground_state": ["The learned potential PET-MAD, first guess at the structure, which DFT may not use (4 atoms): 8 s on 4 vCPUs (AMD EPYC).", "r²SCAN single point, 4 runs (4 atoms): from 3 s (196 k-points, spin-polarised) to 8 s (578 k-points, spin-polarised, light settings) on 4 vCPUs (AMD EPYC), summing to 21 s.", "r²SCAN relaxation (4 atoms, 864 k-points, 5 steps): 7 s on 4 vCPUs (AMD EPYC).", "r²SCAN relaxation (4 atoms, 4,000 k-points, 5 steps): 9 s on 16 vCPUs (AMD EPYC).", "r²SCAN single point with band energies (4 atoms, 864 k-points, bands at 396 k-points): 9 s on 4 vCPUs (AMD EPYC).", "Together these used 5.4 vCPU-minutes."]}}